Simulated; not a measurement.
{"formula": "AgVP2O7", "space_group": "P2_1/c", "property": "infrared spectrum", "method": {"name": "r²SCAN+U (U = 1 eV on V), from the harmonic vibrations at Γ and the Born charges, with those charges from Berry phases, and with the electronic permittivity in HSE06", "program": "dft", "known_error": "In our tests of r²SCAN on 200 measured infrared and Raman lines of 41 crystals, half of the frequencies were within 1.6% and nine in ten within 7%, soft ones worst, but no intensity was compared with a measurement; none of those tests was on a magnet."}, "notes": ["In our tests HSE06's electronic permittivity was 5% below the measured one in MnO, and 7 to 25% below PBEsol+U's in four oxides.", "By symmetry, the optical modes are 33Ag + 33Bg, seen in Raman spectra alone; and 32Au + 31Bu, seen in infrared spectra alone.", "Only a few kinds of bond are examined in naming a mode's motion, so it may also stretch others.", "The lines are at their harmonic, transverse frequencies. Stability away from Γ wasn't calculated. Intensities are areas, averaged over directions and for a mole of the formula as it's written. A relative one has the largest as 100, and is null where symmetry forbids the line. Brackets give the direction of the field that is absorbed. Only the main shares of the kinetic energy are given.", "The remaining notes are on the crystal's structure and ground state.", "In our tests on oxides, the gap in r²SCAN with a U missed measured ones by 0.5 eV on average, and was about as often too wide as too narrow.", "r²SCAN+U can choose the wrong magnetic order, or give one to a crystal that really has none."], "structure": {"cell": {"a": 7.354, "b": 8.051, "c": 9.603, "beta": 111.98}, "sites": [["Ag", "4e", 0.203, 0.0281, 0.1855], ["V", "4e", 0.2386, 0.0071, 0.7491], ["P", "4e", 0.1747, 0.7077, 0.953], ["P", "4e", 0.4245, 0.2455, 0.0431], ["O", "4e", 0.0346, 0.586, 0.8441], ["O", "4e", 0.1396, 0.6121, 0.4003], ["O", "4e", 0.1873, 0.693, 0.1141], ["O", "4e", 0.318, 0.2047, 0.8778], ["O", "4e", 0.3087, 0.1366, 0.5974], ["O", "4e", 0.3807, 0.6543, 0.9443], ["O", "4e", 0.4913, 0.0898, 0.1416]], "relaxed_in": "r²SCAN+U (U = 1 eV on V)", "starting_structure": "a calculated one from the Materials Project"}, "values": {"infrared_active_lines": 63, "strongest_line_cm-1": 1062, "its_intensity_km_per_mol": 2175, "total_intensity_km_per_mol": 9781, "highest_polar_longitudinal_frequency_cm-1": 1253, "lines": [{"frequency_cm-1": 39, "symmetry": "Ag", "relative_intensity": null, "raman_active": true, "kinetic_energy": "Ag 95%"}, {"frequency_cm-1": 43, "symmetry": "Bu (⊥ b)", "relative_intensity": 0, "raman_active": false, "kinetic_energy": "Ag 81%"}, {"frequency_cm-1": 43, "symmetry": "Au (∥ b)", "relative_intensity": 0, "raman_active": false, "kinetic_energy": "Ag 93%"}, {"frequency_cm-1": 44, "symmetry": "Bg", "relative_intensity": null, "raman_active": true, "kinetic_energy": "Ag 99%"}, {"frequency_cm-1": 59, "symmetry": "Ag", "relative_intensity": null, "raman_active": true, "kinetic_energy": "Ag 87%"}, {"frequency_cm-1": 66, "symmetry": "Bg", "relative_intensity": null, "raman_active": true, "kinetic_energy": "Ag 91%"}, {"frequency_cm-1": 67, "symmetry": "Au (∥ b)", "relative_intensity": 0, "raman_active": false, "kinetic_energy": "Ag 72%, O 16%"}, {"frequency_cm-1": 74, "symmetry": "Bu (⊥ b)", "relative_intensity": 0, "raman_active": false, "kinetic_energy": "Ag 77%"}, {"frequency_cm-1": 78, "symmetry": "Bg", "relative_intensity": null, "raman_active": true, "kinetic_energy": "Ag 68%, O 17%"}, {"frequency_cm-1": 89, "symmetry": "Ag", "relative_intensity": null, "raman_active": true, "kinetic_energy": "O 53%, Ag 29%"}, {"frequency_cm-1": 103, "symmetry": "Au (∥ b)", "relative_intensity": 0, "raman_active": false, "kinetic_energy": "Ag 82%"}, {"frequency_cm-1": 104, "symmetry": "Ag", "relative_intensity": null, "raman_active": true, "kinetic_energy": "Ag 65%, O 26%"}, {"frequency_cm-1": 113, "symmetry": "Ag", "relative_intensity": null, "raman_active": true, "kinetic_energy": "O 62%, P 23%"}, {"frequency_cm-1": 119, "symmetry": "Bu (⊥ b)", "relative_intensity": 0, "raman_active": false, "kinetic_energy": "O 69%, P 19%"}, {"frequency_cm-1": 120, "symmetry": "Bg", "relative_intensity": null, "raman_active": true, "kinetic_energy": "O 89%"}, {"frequency_cm-1": 122, "symmetry": "Au (∥ b)", "relative_intensity": 0, "raman_active": false, "kinetic_energy": "O 66%, P 17%"}, {"frequency_cm-1": 131, "symmetry": "Bu (⊥ b)", "relative_intensity": 0, "raman_active": false, "kinetic_energy": "O 69%, Ag 15%"}, {"frequency_cm-1": 139, "symmetry": "Bu (⊥ b)", "relative_intensity": 0, "raman_active": false, "kinetic_energy": "Ag 47%, O 42%"}, {"frequency_cm-1": 141, "symmetry": "Ag", "relative_intensity": null, "raman_active": true, "kinetic_energy": "O 65%, V 27%"}, {"frequency_cm-1": 142, "symmetry": "Bg", "relative_intensity": null, "raman_active": true, "kinetic_energy": "O 46%, V 25%, P 18%"}, {"frequency_cm-1": 148, "symmetry": "Au (∥ b)", "relative_intensity": 0, "raman_active": false, "kinetic_energy": "O 69%, P 25%"}, {"frequency_cm-1": 148, "symmetry": "Ag", "relative_intensity": null, "raman_active": true, "kinetic_energy": "O 87%", "motion": "bends P₂O₇ groups"}, {"frequency_cm-1": 155, "symmetry": "Bg", "relative_intensity": null, "raman_active": true, "kinetic_energy": "O 79%, P 17%", "motion": "turns P₂O₇ groups"}, {"frequency_cm-1": 163, "symmetry": "Au (∥ b)", "relative_intensity": 0, "raman_active": false, "kinetic_energy": "O 74%, P 15%", "motion": "turns P₂O₇ groups"}, {"frequency_cm-1": 164, "symmetry": "Bg", "relative_intensity": null, "raman_active": true, "kinetic_energy": "O 41%, V 24%, Ag 18%"}, {"frequency_cm-1": 173, "symmetry": "Ag", "relative_intensity": null, "raman_active": true, "kinetic_energy": "O 45%, P 32%, V 21%", "motion": "shifts P₂O₇ groups"}, {"frequency_cm-1": 176, "symmetry": "Bu (⊥ b)", "relative_intensity": 0, "raman_active": false, "kinetic_energy": "O 77%, P 19%", "motion": "turns P₂O₇ groups"}, {"frequency_cm-1": 182, "symmetry": "Ag", "relative_intensity": null, "raman_active": true, "kinetic_energy": "O 75%, P 24%", "motion": "shifts P₂O₇ groups"}, {"frequency_cm-1": 183, "symmetry": "Bg", "relative_intensity": null, "raman_active": true, "kinetic_energy": "O 82%"}, {"frequency_cm-1": 195, "symmetry": "Au (∥ b)", "relative_intensity": 0, "raman_active": false, "kinetic_energy": "O 77%"}, {"frequency_cm-1": 201, "symmetry": "Bg", "relative_intensity": null, "raman_active": true, "kinetic_energy": "O 68%, P 23%"}, {"frequency_cm-1": 206, "symmetry": "Bg", "relative_intensity": null, "raman_active": true, "kinetic_energy": "O 82%, P 15%"}, {"frequency_cm-1": 215, "symmetry": "Bu (⊥ b)", "relative_intensity": 2, "raman_active": false, "kinetic_energy": "O 82%"}, {"frequency_cm-1": 219, "symmetry": "Ag", "relative_intensity": null, "raman_active": true, "kinetic_energy": "O 74%, P 20%"}, {"frequency_cm-1": 223, "symmetry": "Au (∥ b)", "relative_intensity": 0, "raman_active": false, "kinetic_energy": "O 66%, P 17%, V 16%"}, {"frequency_cm-1": 224, "symmetry": "Bu (⊥ b)", "relative_intensity": 0, "raman_active": false, "kinetic_energy": "O 76%"}, {"frequency_cm-1": 229, "symmetry": "Au (∥ b)", "relative_intensity": 0, "raman_active": false, "kinetic_energy": "O 66%, V 19%"}, {"frequency_cm-1": 234, "symmetry": "Ag", "relative_intensity": null, "raman_active": true, "kinetic_energy": "O 64%, P 17%, V 17%"}, {"frequency_cm-1": 245, "symmetry": "Bg", "relative_intensity": null, "raman_active": true, "kinetic_energy": "O 70%, V 17%"}, {"frequency_cm-1": 247, "symmetry": "Bu (⊥ b)", "relative_intensity": 1, "raman_active": false, "kinetic_energy": "O 81%"}, {"frequency_cm-1": 250, "symmetry": "Au (∥ b)", "relative_intensity": 0, "raman_active": false, "kinetic_energy": "O 83%", "motion": "bends P₂O₇ groups"}, {"frequency_cm-1": 258, "symmetry": "Bu (⊥ b)", "relative_intensity": 0, "raman_active": false, "kinetic_energy": "O 84%", "motion": "bends P₂O₇ groups"}, {"frequency_cm-1": 262, "symmetry": "Bg", "relative_intensity": null, "raman_active": true, "kinetic_energy": "O 51%, V 40%"}, {"frequency_cm-1": 270, "symmetry": "Au (∥ b)", "relative_intensity": 0, "raman_active": false, "kinetic_energy": "O 59%, V 32%"}, {"frequency_cm-1": 274, "symmetry": "Ag", "relative_intensity": null, "raman_active": true, "kinetic_energy": "O 75%, V 18%", "motion": "bends P₂O₇ groups"}, {"frequency_cm-1": 285, "symmetry": "Au (∥ b)", "relative_intensity": 2, "raman_active": false, "kinetic_energy": "V 52%, O 38%"}, {"frequency_cm-1": 288, "symmetry": "Ag", "relative_intensity": null, "raman_active": true, "kinetic_energy": "O 49%, V 40%"}, {"frequency_cm-1": 289, "symmetry": "Bu (⊥ b)", "relative_intensity": 11, "raman_active": false, "kinetic_energy": "V 54%, O 38%"}, {"frequency_cm-1": 296, "symmetry": "Bg", "relative_intensity": null, "raman_active": true, "kinetic_energy": "O 68%, V 24%"}, {"frequency_cm-1": 297, "symmetry": "Au (∥ b)", "relative_intensity": 0, "raman_active": false, "kinetic_energy": "O 70%, V 21%", "motion": "bends P₂O₇ groups"}, {"frequency_cm-1": 305, "symmetry": "Ag", "relative_intensity": null, "raman_active": true, "kinetic_energy": "V 55%, O 38%"}, {"frequency_cm-1": 315, "symmetry": "Bu (⊥ b)", "relative_intensity": 0, "raman_active": false, "kinetic_energy": "O 75%, V 16%"}, {"frequency_cm-1": 318, "symmetry": "Bg", "relative_intensity": null, "raman_active": true, "kinetic_energy": "O 57%, V 34%"}, {"frequency_cm-1": 327, "symmetry": "Ag", "relative_intensity": null, "raman_active": true, "kinetic_energy": "O 69%, V 21%", "motion": "bends P₂O₇ groups"}, {"frequency_cm-1": 340, "symmetry": "Au (∥ b)", "relative_intensity": 3, "raman_active": false, "kinetic_energy": "O 87%", "motion": "bends P₂O₇ groups"}, {"frequency_cm-1": 341, "symmetry": "Bu (⊥ b)", "relative_intensity": 26, "raman_active": false, "kinetic_energy": "V 59%, O 39%"}, {"frequency_cm-1": 349, "symmetry": "Bg", "relative_intensity": null, "raman_active": true, "kinetic_energy": "O 80%", "motion": "bends P₂O₇ groups"}, {"frequency_cm-1": 351, "symmetry": "Au (∥ b)", "relative_intensity": 5, "raman_active": false, "kinetic_energy": "O 79%"}, {"frequency_cm-1": 364, "symmetry": "Bu (⊥ b)", "relative_intensity": 1, "raman_active": false, "kinetic_energy": "O 64%, V 19%, P 16%", "motion": "bends P₂O₇ groups"}, {"frequency_cm-1": 365, "symmetry": "Ag", "relative_intensity": null, "raman_active": true, "kinetic_energy": "O 77%, V 15%", "motion": "bends P₂O₇ groups"}, {"frequency_cm-1": 370, "symmetry": "Bu (⊥ b)", "relative_intensity": 4, "raman_active": false, "kinetic_energy": "O 87%", "motion": "bends P₂O₇ groups"}, {"frequency_cm-1": 371, "symmetry": "Bg", "relative_intensity": null, "raman_active": true, "kinetic_energy": "V 46%, O 46%"}, {"frequency_cm-1": 375, "symmetry": "Bg", "relative_intensity": null, "raman_active": true, "kinetic_energy": "O 78%, P 18%", "motion": "bends P₂O₇ groups"}, {"frequency_cm-1": 377, "symmetry": "Ag", "relative_intensity": null, "raman_active": true, "kinetic_energy": "O 92%", "motion": "bends P₂O₇ groups"}, {"frequency_cm-1": 383, "symmetry": "Au (∥ b)", "relative_intensity": 9, "raman_active": false, "kinetic_energy": "O 69%, V 25%", "motion": "bends P₂O₇ groups"}, {"frequency_cm-1": 403, "symmetry": "Au (∥ b)", "relative_intensity": 5, "raman_active": false, "kinetic_energy": "O 84%, V 15%", "motion": "bends P₂O₇ groups"}, {"frequency_cm-1": 421, "symmetry": "Bg", "relative_intensity": null, "raman_active": true, "kinetic_energy": "O 70%, V 25%", "motion": "bends P₂O₇ groups"}, {"frequency_cm-1": 425, "symmetry": "Ag", "relative_intensity": null, "raman_active": true, "kinetic_energy": "O 89%", "motion": "bends P₂O₇ groups"}, {"frequency_cm-1": 433, "symmetry": "Au (∥ b)", "relative_intensity": 4, "raman_active": false, "kinetic_energy": "O 83%", "motion": "bends P₂O₇ groups"}, {"frequency_cm-1": 434, "symmetry": "Bu (⊥ b)", "relative_intensity": 5, "raman_active": false, "kinetic_energy": "O 69%, V 26%", "motion": "bends P₂O₇ groups"}, {"frequency_cm-1": 439, "symmetry": "Bu (⊥ b)", "relative_intensity": 4, "raman_active": false, "kinetic_energy": "O 92%", "motion": "bends P₂O₇ groups"}, {"frequency_cm-1": 439, "symmetry": "Ag", "relative_intensity": null, "raman_active": true, "kinetic_energy": "O 84%", "motion": "bends P₂O₇ groups"}, {"frequency_cm-1": 445, "symmetry": "Bg", "relative_intensity": null, "raman_active": true, "kinetic_energy": "O 91%", "motion": "bends P₂O₇ groups"}, {"frequency_cm-1": 471, "symmetry": "Bu (⊥ b)", "relative_intensity": 0, "raman_active": false, "kinetic_energy": "O 74%, P 24%", "motion": "bends P₂O₇ groups"}, {"frequency_cm-1": 475, "symmetry": "Au (∥ b)", "relative_intensity": 0, "raman_active": false, "kinetic_energy": "O 77%, P 20%", "motion": "bends P₂O₇ groups"}, {"frequency_cm-1": 476, "symmetry": "Bg", "relative_intensity": null, "raman_active": true, "kinetic_energy": "O 75%, P 24%", "motion": "bends P₂O₇ groups"}, {"frequency_cm-1": 498, "symmetry": "Ag", "relative_intensity": null, "raman_active": true, "kinetic_energy": "O 71%, P 18%", "motion": "bends P₂O₇ groups"}, {"frequency_cm-1": 503, "symmetry": "Bu (⊥ b)", "relative_intensity": 22, "raman_active": false, "kinetic_energy": "O 65%, P 34%", "motion": "bends P₂O₇ groups"}, {"frequency_cm-1": 505, "symmetry": "Au (∥ b)", "relative_intensity": 0, "raman_active": false, "kinetic_energy": "O 65%, P 27%", "motion": "bends P₂O₇ groups"}, {"frequency_cm-1": 507, "symmetry": "Bg", "relative_intensity": null, "raman_active": true, "kinetic_energy": "O 70%, P 29%", "motion": "bends P₂O₇ groups"}, {"frequency_cm-1": 507, "symmetry": "Ag", "relative_intensity": null, "raman_active": true, "kinetic_energy": "O 72%, P 25%", "motion": "bends P₂O₇ groups"}, {"frequency_cm-1": 528, "symmetry": "Au (∥ b)", "relative_intensity": 0, "raman_active": false, "kinetic_energy": "O 69%, P 26%", "motion": "bends P₂O₇ groups"}, {"frequency_cm-1": 529, "symmetry": "Ag", "relative_intensity": null, "raman_active": true, "kinetic_energy": "O 63%, P 28%", "motion": "bends P₂O₇ groups"}, {"frequency_cm-1": 530, "symmetry": "Bg", "relative_intensity": null, "raman_active": true, "kinetic_energy": "O 73%, P 23%", "motion": "bends P₂O₇ groups"}, {"frequency_cm-1": 535, "symmetry": "Bu (⊥ b)", "relative_intensity": 7, "raman_active": false, "kinetic_energy": "O 65%, P 28%", "motion": "bends P₂O₇ groups"}, {"frequency_cm-1": 557, "symmetry": "Bu (⊥ b)", "relative_intensity": 2, "raman_active": false, "kinetic_energy": "O 77%, P 23%", "motion": "bends P₂O₇ groups"}, {"frequency_cm-1": 564, "symmetry": "Bg", "relative_intensity": null, "raman_active": true, "kinetic_energy": "O 76%, P 21%", "motion": "bends P₂O₇ groups"}, {"frequency_cm-1": 564, "symmetry": "Ag", "relative_intensity": null, "raman_active": true, "kinetic_energy": "O 72%, P 24%", "motion": "bends P₂O₇ groups"}, {"frequency_cm-1": 572, "symmetry": "Au (∥ b)", "relative_intensity": 1, "raman_active": false, "kinetic_energy": "O 75%, P 17%", "motion": "bends P₂O₇ groups"}, {"frequency_cm-1": 576, "symmetry": "Ag", "relative_intensity": null, "raman_active": true, "kinetic_energy": "O 75%, P 22%", "motion": "bends P₂O₇ groups"}, {"frequency_cm-1": 590, "symmetry": "Au (∥ b)", "relative_intensity": 4, "raman_active": false, "kinetic_energy": "O 73%, P 23%", "motion": "bends P₂O₇ groups"}, {"frequency_cm-1": 590, "symmetry": "Bu (⊥ b)", "relative_intensity": 2, "raman_active": false, "kinetic_energy": "O 75%, P 21%", "motion": "bends P₂O₇ groups"}, {"frequency_cm-1": 605, "symmetry": "Bu (⊥ b)", "relative_intensity": 12, "raman_active": false, "kinetic_energy": "O 66%, P 29%", "motion": "bends P₂O₇ groups"}, {"frequency_cm-1": 608, "symmetry": "Bg", "relative_intensity": null, "raman_active": true, "kinetic_energy": "O 77%, P 17%", "motion": "bends P₂O₇ groups"}, {"frequency_cm-1": 609, "symmetry": "Bg", "relative_intensity": null, "raman_active": true, "kinetic_energy": "O 63%, P 32%", "motion": "bends P₂O₇ groups"}, {"frequency_cm-1": 615, "symmetry": "Au (∥ b)", "relative_intensity": 0, "raman_active": false, "kinetic_energy": "O 68%, P 30%", "motion": "bends P₂O₇ groups"}, {"frequency_cm-1": 623, "symmetry": "Ag", "relative_intensity": null, "raman_active": true, "kinetic_energy": "O 66%, P 27%", "motion": "bends P₂O₇ groups"}, {"frequency_cm-1": 717, "symmetry": "Au (∥ b)", "relative_intensity": 9, "raman_active": false, "kinetic_energy": "P 56%, O 44%", "motion": "stretches P–O symmetrically"}, {"frequency_cm-1": 727, "symmetry": "Bu (⊥ b)", "relative_intensity": 0, "raman_active": false, "kinetic_energy": "P 56%, O 42%", "motion": "stretches P–O symmetrically"}, {"frequency_cm-1": 733, "symmetry": "Ag", "relative_intensity": null, "raman_active": true, "kinetic_energy": "P 52%, O 47%", "motion": "stretches P–O symmetrically"}, {"frequency_cm-1": 747, "symmetry": "Bg", "relative_intensity": null, "raman_active": true, "kinetic_energy": "O 50%, P 48%", "motion": "stretches P–O symmetrically"}, {"frequency_cm-1": 912, "symmetry": "Bu (⊥ b)", "relative_intensity": 47, "raman_active": false, "kinetic_energy": "O 80%, P 20%", "motion": "stretches P–O"}, {"frequency_cm-1": 923, "symmetry": "Ag", "relative_intensity": null, "raman_active": true, "kinetic_energy": "O 80%, P 20%", "motion": "stretches P–O"}, {"frequency_cm-1": 924, "symmetry": "Au (∥ b)", "relative_intensity": 11, "raman_active": false, "kinetic_energy": "O 80%, P 20%", "motion": "stretches P–O"}, {"frequency_cm-1": 930, "symmetry": "Bg", "relative_intensity": null, "raman_active": true, "kinetic_energy": "O 80%, P 20%", "motion": "stretches P–O"}, {"frequency_cm-1": 1002, "symmetry": "Ag", "relative_intensity": null, "raman_active": true, "kinetic_energy": "O 72%, P 27%", "motion": "stretches P–O antisymmetrically"}, {"frequency_cm-1": 1009, "symmetry": "Au (∥ b)", "relative_intensity": 8, "raman_active": false, "kinetic_energy": "O 78%, P 22%", "motion": "stretches P–O"}, {"frequency_cm-1": 1010, "symmetry": "Bg", "relative_intensity": null, "raman_active": true, "kinetic_energy": "O 81%, P 18%", "motion": "stretches P–O"}, {"frequency_cm-1": 1016, "symmetry": "Bu (⊥ b)", "relative_intensity": 27, "raman_active": false, "kinetic_energy": "O 83%, P 16%", "motion": "stretches P–O"}, {"frequency_cm-1": 1029, "symmetry": "Au (∥ b)", "relative_intensity": 20, "raman_active": false, "kinetic_energy": "O 83%, P 17%", "motion": "stretches P–O"}, {"frequency_cm-1": 1031, "symmetry": "Bu (⊥ b)", "relative_intensity": 0, "raman_active": false, "kinetic_energy": "O 87%", "motion": "stretches P–O"}, {"frequency_cm-1": 1033, "symmetry": "Ag", "relative_intensity": null, "raman_active": true, "kinetic_energy": "O 83%, P 17%", "motion": "stretches P–O"}, {"frequency_cm-1": 1038, "symmetry": "Bg", "relative_intensity": null, "raman_active": true, "kinetic_energy": "O 77%, P 23%", "motion": "stretches P–O"}, {"frequency_cm-1": 1056, "symmetry": "Au (∥ b)", "relative_intensity": 30, "raman_active": false, "kinetic_energy": "O 66%, P 34%", "motion": "stretches P–O antisymmetrically"}, {"frequency_cm-1": 1057, "symmetry": "Ag", "relative_intensity": null, "raman_active": true, "kinetic_energy": "O 64%, P 36%", "motion": "stretches P–O antisymmetrically"}, {"frequency_cm-1": 1062, "symmetry": "Bu (⊥ b)", "relative_intensity": 100, "raman_active": false, "kinetic_energy": "O 63%, P 37%", "motion": "stretches P–O antisymmetrically"}, {"frequency_cm-1": 1064, "symmetry": "Au (∥ b)", "relative_intensity": 5, "raman_active": false, "kinetic_energy": "O 63%, P 37%", "motion": "stretches P–O antisymmetrically"}, {"frequency_cm-1": 1067, "symmetry": "Bg", "relative_intensity": null, "raman_active": true, "kinetic_energy": "O 71%, P 28%", "motion": "stretches P–O"}, {"frequency_cm-1": 1072, "symmetry": "Bu (⊥ b)", "relative_intensity": 4, "raman_active": false, "kinetic_energy": "O 60%, P 40%", "motion": "stretches P–O antisymmetrically"}, {"frequency_cm-1": 1074, "symmetry": "Ag", "relative_intensity": null, "raman_active": true, "kinetic_energy": "O 59%, P 41%", "motion": "stretches P–O antisymmetrically"}, {"frequency_cm-1": 1083, "symmetry": "Ag", "relative_intensity": null, "raman_active": true, "kinetic_energy": "O 71%, P 29%", "motion": "stretches P–O"}, {"frequency_cm-1": 1084, "symmetry": "Bg", "relative_intensity": null, "raman_active": true, "kinetic_energy": "O 59%, P 41%", "motion": "stretches P–O antisymmetrically"}, {"frequency_cm-1": 1112, "symmetry": "Bg", "relative_intensity": null, "raman_active": true, "kinetic_energy": "O 65%, P 35%", "motion": "stretches P–O antisymmetrically"}, {"frequency_cm-1": 1137, "symmetry": "Bu (⊥ b)", "relative_intensity": 6, "raman_active": false, "kinetic_energy": "O 62%, P 38%", "motion": "stretches P–O antisymmetrically"}, {"frequency_cm-1": 1151, "symmetry": "Au (∥ b)", "relative_intensity": 17, "raman_active": false, "kinetic_energy": "O 65%, P 35%", "motion": "stretches P–O antisymmetrically"}, {"frequency_cm-1": 1176, "symmetry": "Ag", "relative_intensity": null, "raman_active": true, "kinetic_energy": "O 66%, P 34%", "motion": "stretches P–O antisymmetrically"}, {"frequency_cm-1": 1199, "symmetry": "Bu (⊥ b)", "relative_intensity": 19, "raman_active": false, "kinetic_energy": "O 66%, P 34%", "motion": "stretches P–O antisymmetrically"}, {"frequency_cm-1": 1233, "symmetry": "Au (∥ b)", "relative_intensity": 7, "raman_active": false, "kinetic_energy": "O 61%, P 39%", "motion": "stretches P–O antisymmetrically"}, {"frequency_cm-1": 1241, "symmetry": "Bg", "relative_intensity": null, "raman_active": true, "kinetic_energy": "O 61%, P 38%", "motion": "stretches P–O antisymmetrically"}]}, "ground_state": {"method": "r²SCAN+U", "program": "dft", "energy_above_hull_meV_per_atom": 0, "magnetic_order": "ferromagnetic"}, "notes_on_the_results": {"notes": ["The Born charges, as means over directions and each element's atoms, are 1.38 for Ag, 3.87 for V, 4.02 for P and −1.90 for O. A line's dipole needn't follow from the mean Born charges, since their principal values run from −3.52 to −1.02 for O."]}, "run_times": {"this_property": ["r²SCAN+U finite-difference Γ-point phonons with their ground state (44 atoms, 30 k-points, spin-polarised): 87 min on 16 vCPUs (Intel Xeon).", "r²SCAN+U single point with Berry-phase polarisation, 67 runs (44 atoms, 48 k-points, spin-polarised): 63 s to 4.0 min each on 16 vCPUs (Intel Xeon), summing to 2.6 h.", "HSE06 single point (44 atoms, 12 k-points, spin-polarised): 24 min on 16 vCPUs (Intel Xeon).", "HSE06 DFPT permittivity and Born charges with their ground state (44 atoms, 12 k-points, further k-points of its own for the field's response, spin-polarised): 31 min on 32 vCPUs (Intel Xeon).", "Together these used 88 vCPU-hours."]}}